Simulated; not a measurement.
{"material": "amorphous Al₀.₈Ta₀.₂O₁.₇ on Ge", "family": "amorphous insulators on silicon, germanium and other cubic channels", "design": {"channel": "Ge", "host": "Al", "guest": "Ta", "share": 0.2, "nitrogen": 0}, "what": "one periodic stack of amorphous Al₀.₈Ta₀.₂O₁.₇ and Ge(001), with two interfaces", "formula": "Al40Ta10Ge88O101", "method": "A stack is periodic, with two abrupt interfaces on Ge(001), and has no native oxide, interlayer, hydrogen or fixed charge. The insulator has just enough extra anions to take the electrons of the faces' cut bonds. The insulator was melted and quenched between the faces by the learned potential PET-MAD, with every mass set to 25 u, under restraints that keep the channel whole, its back bonds free of anions, the anions apart and the film unpolarised. Then r²SCAN relaxed it for up to about eight steps at one k-point, with the channel's inner planes held, and lined up the two sides by the potentials at their atoms. The insulator's edges are medians over 6 cells of the glass alone, which PET-MAD quenched and r²SCAN relaxed. They are from PBE0 with 1/ε∞ of exact exchange, in one snapshot of PET-MAD's zero-point and 300 K vibrations. The channel's edges are HSE06's at r²SCAN's lattice, with the valence edge raised as spin–orbit coupling raises r²SCAN's. The code is our DFT code, but for the channel's lattice and spin–orbit shift and the glass's ε∞, which are VASP's.", "check_against_measurements": {"summary": "This method failed its check, against internal photoemission from one group on 12 channels and photoemission from seven groups on silicon. Between channels, a change in the insulator's conduction edge over the channel's valence edge was 0.68 eV off (root mean square), where 0.5 was allowed and predicting no change gives 0.70. A change of insulator was 0.69 eV off for electrons, against 0.64, and 0.87 for holes, against 0.92. Without silica, both were about twice as far off as predicting no change. Against internal photoemission, the conduction edges of insulators other than silica lay 0.5 eV too low on silicon, on average, and 0.5 eV too high on germanium. Barriers for holes were 0.7 eV too high on average, and Al₂O₃'s and HfO₂'s on silicon 0.9 to 2.3 eV too high. Nine of the alloy channels weren't compared, SiGe among them. The channel's gap, which the barrier for electrons subtracts, is unchecked, as are the density, the permittivity and the bonds.", "properties": {}}, "caveats": ["The potential feels no long-range field, and it sets where the ions near the interface end up, and so the interface's dipole. Melting eight pairs again in r²SCAN moved their mean barriers by up to 0.7 eV, and the standard errors leave that out.", "A stack has a gap if r²SCAN gives it over 0.3 eV at its one k-point. The others are averaged in, and the mean is unsound if they are the majority.", "By our own rule, a cell is partly crystallised if its cations' strongest Bragg peak is over half a perfect crystal's. Glassy ones have 0.15 to 0.4 of it, and some lie between.", "The hybrid's gaps of these glasses can miss those of real films by about 2 eV either way. Silica's is 9.9 eV against a measured 8.9 (Afanas'ev and Stesmans, 2000)."], "against_photoemission": "This very pair wasn't compared. In the check's Al₂O₃ on Ge, the insulator's conduction edge over the channel's valence edge is 0.58 eV above one group's measured value, and the barrier for holes is 0.48 eV above what follows from that group's gap of the insulator. This design may miss by another amount.", "this_stack": {"electron_barrier_ev": 1.925, "hole_barrier_ev": 4.552, "r2scan_gap_at_one_k_point_ev": 0.831}, "mean_of_all_stacks": {"electron_barrier_ev": 2.494, "hole_barrier_ev": 3.984, "percent_with_a_gap": 100.0}, "partly_crystallised": false, "strongest_bragg_peak_of_the_cations": 0.215, "mean_atom_of_the_channel_faces": {"bonds_to_insulator_anions": 2.0, "bonds_to_insulator_cations": 0.0, "bonds_along_the_face": 0.0, "share_with_under_four_bonds": 0.0}, "largest_force_left_ev_angstrom": 0.072, "quench_ps": 13.8, "structure_from_learned_potential": {"lattice_angstrom": [[11.361, 0.0, 0.0], [0.0, 11.361, 0.0], [0.0, 0.0, 31.814]], "sites_fractional": [["Ge", 0.0183, 0.0038, 0.4559], ["Ge", 0.2232, 0.2254, 0.4586], ["Ge", 0.9622, 0.4659, 0.4521], ["Ge", 0.2894, 0.7563, 0.4494], ["Ge", 0.5442, 0.0588, 0.4431], ["Ge", 0.7581, 0.2616, 0.44], ["Ge", 0.5211, 0.5163, 0.4349], ["Ge", 0.712, 0.7417, 0.4448], ["Ge", 0.1206, 0.3672, 0.4085], ["Ge", 0.3705, 0.1389, 0.4066], ["Ge", 0.1383, 0.8751, 0.4086], ["Ge", 0.3744, 0.626, 0.3971], ["Ge", 0.6356, 0.3793, 0.3944], ["Ge", 0.8843, 0.1166, 0.4052], ["Ge", 0.6243, 0.8889, 0.3978], ["Ge", 0.8749, 0.6306, 0.4081], ["Ge", 0.0015, 0.2482, 0.3595], ["Ge", 0.2539, 0.0023, 0.3604], ["Ge", 0.0062, 0.7536, 0.3621], ["Ge", 0.2433, 0.4944, 0.3594], ["Ge", 0.4982, 0.252, 0.3573], ["Ge", 0.7581, 0.005, 0.3565], ["Ge", 0.499, 0.7552, 0.3555], ["Ge", 0.7605, 0.5106, 0.3562], ["Ge", 0.125, 0.125, 0.3125], ["Ge", 0.375, 0.375, 0.3125], ["Ge", 0.125, 0.625, 0.3125], ["Ge", 0.375, 0.875, 0.3125], ["Ge", 0.625, 0.125, 0.3125], ["Ge", 0.875, 0.375, 0.3125], ["Ge", 0.625, 0.625, 0.3125], ["Ge", 0.875, 0.875, 0.3125], ["Ge", 0.0, 0.0, 0.2678], ["Ge", 0.25, 0.25, 0.2678], ["Ge", 0.0, 0.5, 0.2678], ["Ge", 0.25, 0.75, 0.2678], ["Ge", 0.5, 0.0, 0.2678], ["Ge", 0.75, 0.25, 0.2678], ["Ge", 0.5, 0.5, 0.2678], ["Ge", 0.75, 0.75, 0.2678], ["Ge", 0.125, 0.375, 0.2232], ["Ge", 0.375, 0.125, 0.2232], ["Ge", 0.125, 0.875, 0.2232], ["Ge", 0.375, 0.625, 0.2232], ["Ge", 0.625, 0.375, 0.2232], ["Ge", 0.875, 0.125, 0.2232], ["Ge", 0.625, 0.875, 0.2232], ["Ge", 0.875, 0.625, 0.2232], ["Ge", 0.0, 0.25, 0.1786], ["Ge", 0.25, 0.0, 0.1786], ["Ge", 0.0, 0.75, 0.1786], ["Ge", 0.25, 0.5, 0.1786], ["Ge", 0.5, 0.25, 0.1786], ["Ge", 0.75, 0.0, 0.1786], ["Ge", 0.5, 0.75, 0.1786], ["Ge", 0.75, 0.5, 0.1786], ["Ge", 0.125, 0.125, 0.1339], ["Ge", 0.375, 0.375, 0.1339], ["Ge", 0.125, 0.625, 0.1339], ["Ge", 0.375, 0.875, 0.1339], ["Ge", 0.625, 0.125, 0.1339], ["Ge", 0.875, 0.375, 0.1339], ["Ge", 0.625, 0.625, 0.1339], ["Ge", 0.875, 0.875, 0.1339], ["Ge", 0.9968, 0.9996, 0.0912], ["Ge", 0.257, 0.2525, 0.0913], ["Ge", 0.9992, 0.4996, 0.0898], ["Ge", 0.2533, 0.7495, 0.0885], ["Ge", 0.5025, 0.9998, 0.0873], ["Ge", 0.7453, 0.2577, 0.0894], ["Ge", 0.4996, 0.4984, 0.086], ["Ge", 0.7557, 0.7461, 0.0899], ["Ge", 0.1367, 0.3825, 0.0497], ["Ge", 0.3914, 0.1469, 0.0445], ["Ge", 0.1194, 0.8743, 0.0476], ["Ge", 0.3816, 0.6321, 0.0412], ["Ge", 0.6279, 0.3759, 0.039], ["Ge", 0.8768, 0.133, 0.0505], ["Ge", 0.6393, 0.873, 0.0461], ["Ge", 0.8756, 0.6206, 0.0442], ["Ge", 0.025, 0.24, 0.0116], ["Ge", 0.2289, 0.0356, 0.0165], ["Ge", 0.0103, 0.7358, 0.0015], ["Ge", 0.2246, 0.5293, 0.002], ["Ge", 0.538, 0.2331, 0.9883], ["Ge", 0.746, 0.0227, 0.0054], ["Ge", 0.5371, 0.7372, 0.9999], ["Ge", 0.7381, 0.5196, 0.9952], ["O", 0.9376, 0.7754, 0.9554], ["Al", 0.6221, 0.4535, 0.817], ["O", 0.4002, 0.6289, 0.605], ["O", 0.2413, 0.7541, 0.6514], ["O", 0.3065, 0.9812, 0.9711], ["O", 0.4898, 0.2584, 0.5383], ["O", 0.1034, 0.5607, 0.8839], ["Ta", 0.2302, 0.732, 0.7957], ["O", 0.8417, 0.6799, 0.7736], ["O", 0.8163, 0.774, 0.6831], ["Ta", 0.4632, 0.1094, 0.803], ["Al", 0.5416, 0.3424, 0.7537], ["Al", 0.9797, 0.8499, 0.9114], ["O", 0.6594, 0.6879, 0.6217], ["Al", 0.0454, 0.9255, 0.8384], ["O", 0.9993, 0.7767, 0.8628], ["Al", 0.8649, 0.1843, 0.5708], ["Al", 0.1202, 0.1324, 0.6985], ["Al", 0.333, 0.0253, 0.7122], ["O", 0.128, 0.066, 0.8468], ["O", 0.0424, 0.7547, 0.5527], ["O", 0.7881, 0.4695, 0.9447], ["O", 0.6598, 0.408, 0.868], ["Al", 0.6829, 0.9195, 0.7788], ["Al", 0.0872, 0.1638, 0.5913], ["O", 0.3259, 0.6309, 0.8376], ["O", 0.4741, 0.8659, 0.6258], ["O", 0.2618, 0.475, 0.9518], ["O", 0.4169, 0.7331, 0.7773], ["O", 0.5466, 0.0595, 0.575], ["O", 0.5193, 0.7718, 0.8659], ["O", 0.4152, 0.8336, 0.4663], ["O", 0.1214, 0.6365, 0.9847], ["Al", 0.1128, 0.6386, 0.524], ["O", 0.1223, 0.5516, 0.7305], ["O", 0.3399, 0.4233, 0.8746], ["Al", 0.391, 0.7494, 0.6468], ["O", 0.1841, 0.9859, 0.6967], ["O", 0.9566, 0.1802, 0.9069], ["O", 0.8194, 0.2358, 0.6215], ["Al", 0.5359, 0.8594, 0.4992], ["Al", 0.9221, 0.2516, 0.6649], ["O", 0.9065, 0.5439, 0.5767], ["O", 0.6825, 0.4023, 0.7685], ["O", 0.1219, 0.1283, 0.9914], ["O", 0.7014, 0.9527, 0.637], ["Ta", 0.0791, 0.5221, 0.6743], ["O", 0.227, 0.1552, 0.5745], ["O", 0.5836, 0.197, 0.6482], ["O", 0.6907, 0.5746, 0.7112], ["Al", 0.2184, 0.8359, 0.6949], ["O", 0.323, 0.6931, 0.917], ["O", 0.7253, 0.8343, 0.8239], ["Al", 0.9584, 0.3478, 0.8315], ["Ta", 0.9154, 0.1043, 0.765], ["O", 0.5166, 0.7772, 0.5449], ["Al", 0.4835, 0.77, 0.7288], ["Ta", 0.2518, 0.0089, 0.9175], ["O", 0.9695, 0.3341, 0.9735], ["Al", 0.5969, 0.1437, 0.5294], ["O", 0.0223, 0.5133, 0.5024], ["O", 0.2744, 0.2794, 0.5049], ["O", 0.503, 0.8185, 0.9559], ["O", 0.3493, 0.4236, 0.561], ["Al", 0.4266, 0.8025, 0.9104], ["Al", 0.6173, 0.8915, 0.8589], ["O", 0.946, 0.1429, 0.7071], ["O", 0.1165, 0.1157, 0.474], ["O", 0.7443, 0.1689, 0.5405], ["O", 0.2231, 0.6839, 0.4918], ["O", 0.2222, 0.4914, 0.6464], ["O", 0.7789, 0.3206, 0.6918], ["O", 0.961, 0.4897, 0.8118], ["O", 0.3695, 0.28, 0.619], ["O", 0.8715, 0.8143, 0.5932], ["Al", 0.7682, 0.8149, 0.6348], ["O", 0.9764, 0.9718, 0.7915], ["Al", 0.9964, 0.5678, 0.7645], ["O", 0.6339, 0.8071, 0.7435], ["O", 0.1043, 0.1522, 0.7576], ["O", 0.9701, 0.0568, 0.5751], ["O", 0.476, 0.3624, 0.706], ["O", 0.4991, 0.2154, 0.8536], ["Al", 0.0058, 0.4445, 0.5566], ["O", 0.4417, 0.0637, 0.6745], ["O", 0.625, 0.4482, 0.6386], ["O", 0.6323, 0.6255, 0.9786], ["Al", 0.776, 0.4443, 0.724], ["O", 0.5203, 0.2655, 0.9354], ["O", 0.8975, 0.2375, 0.7985], ["O", 0.1919, 0.8599, 0.8258], ["O", 0.6136, 0.0976, 0.9929], ["O", 0.6385, 0.1793, 0.466], ["O", 0.187, 0.7767, 0.7427], ["O", 0.8535, 0.3596, 0.4702], ["O", 0.9991, 0.3856, 0.6621], ["Al", 0.4723, 0.6754, 0.8251], ["O", 0.8309, 0.0118, 0.9597], ["O", 0.0841, 0.6549, 0.8025], ["Ta", 0.5476, 0.6515, 0.5769], ["Al", 0.7826, 0.4879, 0.8903], ["Al", 0.4712, 0.4103, 0.5264], ["Al", 0.763, 0.7082, 0.7263], ["Al", 0.7591, 0.6852, 0.8199], ["O", 0.2233, 0.1698, 0.9117], ["O", 0.9595, 0.933, 0.4999], ["Al", 0.3308, 0.2577, 0.5588], ["O", 0.3766, 0.9397, 0.8888], ["O", 0.618, 0.6212, 0.4581], ["O", 0.3166, 0.2169, 0.8114], ["O", 0.6772, 0.9568, 0.9012], ["O", 0.7187, 0.1546, 0.8612], ["Ta", 0.5528, 0.012, 0.6286], ["O", 0.5648, 0.9758, 0.8137], ["Al", 0.3944, 0.3259, 0.8402], ["O", 0.4514, 0.4402, 0.4744], ["O", 0.3783, 0.8664, 0.7065], ["O", 0.4802, 0.4045, 0.8013], ["O", 0.5326, 0.0167, 0.498], ["Al", 0.9608, 0.9021, 0.554], ["Ta", 0.2599, 0.5506, 0.8985], ["Al", 0.0922, 0.1828, 0.8834], ["O", 0.143, 0.5376, 0.5665], ["O", 0.119, 0.9171, 0.9176], ["O", 0.5433, 0.1904, 0.7635], ["O", 0.9951, 0.2874, 0.5662], ["O", 0.2801, 0.1841, 0.7004], ["O", 0.7646, 0.0343, 0.7602], ["O", 0.6162, 0.6084, 0.8171], ["Al", 0.8832, 0.3074, 0.9303], ["O", 0.4901, 0.6734, 0.6838], ["O", 0.0655, 0.175, 0.6465], ["Al", 0.9601, 0.6776, 0.5943], ["O", 0.9221, 0.9683, 0.8787], ["Al", 0.9973, 0.6216, 0.8497], ["O", 0.8287, 0.6146, 0.8626], ["Al", 0.6249, 0.2526, 0.8922], ["Al", 0.6925, 0.3097, 0.6447], ["Ta", 0.803, 0.0709, 0.9026], ["O", 0.3614, 0.0305, 0.7673], ["Al", 0.2759, 0.5156, 0.5959], ["O", 0.0992, 0.2848, 0.8407], ["Al", 0.1673, 0.1736, 0.8063], ["Ta", 0.4207, 0.24, 0.6695], ["O", 0.0141, 0.6487, 0.6451], ["O", 0.7488, 0.2298, 0.9314], ["Al", 0.6106, 0.5803, 0.6645], ["O", 0.57, 0.5202, 0.546], ["O", 0.8961, 0.3857, 0.8811], ["O", 0.9107, 0.5092, 0.7247], ["O", 0.6863, 0.8251, 0.4903]]}, "structure_after_r2scan": {"lattice_angstrom": [[11.361, 0.0, 0.0], [0.0, 11.361, 0.0], [0.0, 0.0, 31.814]], "sites_fractional": [["Ge", 0.0188, 0.9955, 0.4535], ["Ge", 0.2185, 0.2194, 0.4552], ["Ge", 0.9565, 0.4576, 0.45], ["Ge", 0.2883, 0.7473, 0.4479], ["Ge", 0.538, 0.042, 0.4416], ["Ge", 0.7535, 0.2508, 0.4387], ["Ge", 0.5211, 0.5094, 0.433], ["Ge", 0.7116, 0.7329, 0.4423], ["Ge", 0.1164, 0.3626, 0.4077], ["Ge", 0.3689, 0.132, 0.4061], ["Ge", 0.1409, 0.8699, 0.4076], ["Ge", 0.3743, 0.6188, 0.3962], ["Ge", 0.6353, 0.373, 0.3935], ["Ge", 0.8819, 0.1076, 0.405], ["Ge", 0.6236, 0.88, 0.3966], ["Ge", 0.8747, 0.6249, 0.4075], ["Ge", 0.9973, 0.2437, 0.3587], ["Ge", 0.2528, 0.9999, 0.359], ["Ge", 0.0056, 0.7506, 0.3611], ["Ge", 0.2403, 0.4911, 0.3581], ["Ge", 0.4956, 0.2482, 0.3567], ["Ge", 0.7542, 0.001, 0.3556], ["Ge", 0.4956, 0.7515, 0.3547], ["Ge", 0.7586, 0.5076, 0.3554], ["Ge", 0.125, 0.125, 0.3125], ["Ge", 0.375, 0.375, 0.3125], ["Ge", 0.125, 0.625, 0.3125], ["Ge", 0.375, 0.875, 0.3125], ["Ge", 0.625, 0.125, 0.3125], ["Ge", 0.875, 0.375, 0.3125], ["Ge", 0.625, 0.625, 0.3125], ["Ge", 0.875, 0.875, 0.3125], ["Ge", 0.0, 0.0, 0.2678], ["Ge", 0.25, 0.25, 0.2678], ["Ge", 0.0, 0.5, 0.2678], ["Ge", 0.25, 0.75, 0.2678], ["Ge", 0.5, 0.0, 0.2678], ["Ge", 0.75, 0.25, 0.2678], ["Ge", 0.5, 0.5, 0.2678], ["Ge", 0.75, 0.75, 0.2678], ["Ge", 0.125, 0.375, 0.2232], ["Ge", 0.375, 0.125, 0.2232], ["Ge", 0.125, 0.875, 0.2232], ["Ge", 0.375, 0.625, 0.2232], ["Ge", 0.625, 0.375, 0.2232], ["Ge", 0.875, 0.125, 0.2232], ["Ge", 0.625, 0.875, 0.2232], ["Ge", 0.875, 0.625, 0.2232], ["Ge", 0.0, 0.25, 0.1786], ["Ge", 0.25, 0.0, 0.1786], ["Ge", 0.0, 0.75, 0.1786], ["Ge", 0.25, 0.5, 0.1786], ["Ge", 0.5, 0.25, 0.1786], ["Ge", 0.75, 0.0, 0.1786], ["Ge", 0.5, 0.75, 0.1786], ["Ge", 0.75, 0.5, 0.1786], ["Ge", 0.125, 0.125, 0.1339], ["Ge", 0.375, 0.375, 0.1339], ["Ge", 0.125, 0.625, 0.1339], ["Ge", 0.375, 0.875, 0.1339], ["Ge", 0.625, 0.125, 0.1339], ["Ge", 0.875, 0.375, 0.1339], ["Ge", 0.625, 0.625, 0.1339], ["Ge", 0.875, 0.875, 0.1339], ["Ge", 0.9968, 0.9982, 0.0909], ["Ge", 0.2563, 0.2533, 0.0905], ["Ge", 0.9979, 0.4997, 0.0893], ["Ge", 0.2512, 0.7489, 0.0881], ["Ge", 0.5016, 0.9998, 0.0874], ["Ge", 0.7465, 0.2553, 0.089], ["Ge", 0.499, 0.4967, 0.0858], ["Ge", 0.7534, 0.7461, 0.0892], ["Ge", 0.1308, 0.3781, 0.0479], ["Ge", 0.3865, 0.142, 0.0434], ["Ge", 0.115, 0.8703, 0.0458], ["Ge", 0.3769, 0.6271, 0.0405], ["Ge", 0.6252, 0.3709, 0.0379], ["Ge", 0.8752, 0.1288, 0.0488], ["Ge", 0.6327, 0.87, 0.0445], ["Ge", 0.8714, 0.6181, 0.0423], ["Ge", 0.023, 0.2338, 0.0087], ["Ge", 0.2245, 0.0311, 0.0158], ["Ge", 0.0066, 0.7305, 0.9991], ["Ge", 0.2202, 0.5242, 0.0007], ["Ge", 0.5318, 0.2259, 0.9875], ["Ge", 0.7408, 0.019, 0.0048], ["Ge", 0.5301, 0.7309, 0.9988], ["Ge", 0.732, 0.5148, 0.9936], ["O", 0.9371, 0.7642, 0.9513], ["Al", 0.6113, 0.44, 0.8144], ["O", 0.4028, 0.6118, 0.5994], ["O", 0.2412, 0.7507, 0.6419], ["O", 0.3002, 0.9724, 0.9703], ["O", 0.4818, 0.239, 0.5341], ["O", 0.0884, 0.545, 0.8791], ["Ta", 0.2195, 0.7107, 0.787], ["O", 0.8167, 0.6702, 0.7719], ["O", 0.8117, 0.7647, 0.6815], ["Ta", 0.449, 0.0994, 0.7997], ["Al", 0.5321, 0.3308, 0.7503], ["Al", 0.9773, 0.833, 0.9058], ["O", 0.6596, 0.6752, 0.6196], ["Al", 0.0325, 0.908, 0.8303], ["O", 0.9944, 0.761, 0.8564], ["Al", 0.8584, 0.1758, 0.5665], ["Al", 0.1086, 0.1169, 0.6941], ["Al", 0.3221, 0.0133, 0.7084], ["O", 0.1129, 0.0474, 0.8387], ["O", 0.0397, 0.7435, 0.5518], ["O", 0.7767, 0.4621, 0.9428], ["O", 0.6501, 0.3933, 0.8652], ["Al", 0.6666, 0.9071, 0.7763], ["Al", 0.079, 0.1518, 0.5876], ["O", 0.31, 0.6175, 0.8314], ["O", 0.4698, 0.8613, 0.6215], ["O", 0.2499, 0.4667, 0.9496], ["O", 0.4072, 0.7172, 0.772], ["O", 0.5558, 0.0498, 0.5729], ["O", 0.5031, 0.7583, 0.8622], ["O", 0.4152, 0.8168, 0.4681], ["O", 0.1194, 0.6324, 0.9828], ["Al", 0.1072, 0.6279, 0.5218], ["O", 0.1307, 0.4951, 0.728], ["O", 0.3273, 0.4135, 0.8712], ["Al", 0.3897, 0.7383, 0.6376], ["O", 0.1725, 0.9698, 0.6928], ["O", 0.9467, 0.1607, 0.9014], ["O", 0.8076, 0.2289, 0.6167], ["Al", 0.5404, 0.8399, 0.4989], ["Al", 0.9093, 0.241, 0.6605], ["O", 0.9051, 0.5348, 0.5771], ["O", 0.6728, 0.3932, 0.765], ["O", 0.1198, 0.1216, 0.9884], ["O", 0.6972, 0.9422, 0.637], ["Ta", 0.0797, 0.5006, 0.6711], ["O", 0.2184, 0.1413, 0.5706], ["O", 0.5754, 0.1918, 0.645], ["O", 0.6839, 0.5656, 0.7074], ["Al", 0.2125, 0.8203, 0.688], ["O", 0.3061, 0.6817, 0.9112], ["O", 0.707, 0.8231, 0.8217], ["Al", 0.9435, 0.3259, 0.8294], ["Ta", 0.8968, 0.0898, 0.7598], ["O", 0.5345, 0.7445, 0.5429], ["Al", 0.4716, 0.7606, 0.724], ["Ta", 0.247, 0.996, 0.9166], ["O", 0.9665, 0.3188, 0.9681], ["Al", 0.5947, 0.1302, 0.525], ["O", 0.013, 0.5052, 0.5011], ["O", 0.2695, 0.2725, 0.502], ["O", 0.4888, 0.8021, 0.9533], ["O", 0.3489, 0.4085, 0.5579], ["Al", 0.4144, 0.7871, 0.9076], ["Al", 0.5993, 0.8806, 0.8565], ["O", 0.9248, 0.1319, 0.7023], ["O", 0.1114, 0.1117, 0.4711], ["O", 0.7421, 0.1629, 0.5342], ["O", 0.2137, 0.6737, 0.4884], ["O", 0.2215, 0.475, 0.6421], ["O", 0.7689, 0.3211, 0.6861], ["O", 0.9525, 0.4656, 0.8081], ["O", 0.3604, 0.2634, 0.6154], ["O", 0.8706, 0.8046, 0.5926], ["Al", 0.7637, 0.8041, 0.6331], ["O", 0.9579, 0.955, 0.7846], ["Al", 0.0093, 0.5232, 0.7609], ["O", 0.6197, 0.7995, 0.7389], ["O", 0.0892, 0.1398, 0.7518], ["O", 0.9616, 0.0467, 0.5716], ["O", 0.467, 0.3529, 0.7023], ["O", 0.4852, 0.2035, 0.8506], ["Al", 0.0003, 0.4353, 0.5544], ["O", 0.4381, 0.0548, 0.6731], ["O", 0.6114, 0.4468, 0.6313], ["O", 0.6256, 0.6201, 0.9777], ["Al", 0.7701, 0.4387, 0.7215], ["O", 0.513, 0.2539, 0.9337], ["O", 0.8815, 0.2192, 0.7952], ["O", 0.1752, 0.8442, 0.8122], ["O", 0.6085, 0.0909, 0.9908], ["O", 0.6277, 0.1679, 0.4629], ["O", 0.1828, 0.7334, 0.731], ["O", 0.8475, 0.3528, 0.4681], ["O", 0.9925, 0.3724, 0.6564], ["Al", 0.457, 0.6628, 0.8211], ["O", 0.8203, 0.0021, 0.9575], ["O", 0.0736, 0.6317, 0.7953], ["Ta", 0.5575, 0.6151, 0.5741], ["Al", 0.7727, 0.4739, 0.8885], ["Al", 0.4652, 0.3899, 0.5213], ["Al", 0.7523, 0.701, 0.7242], ["Al", 0.7411, 0.6736, 0.8181], ["O", 0.2135, 0.1525, 0.9049], ["O", 0.9623, 0.9206, 0.4976], ["Al", 0.3238, 0.2425, 0.555], ["O", 0.3699, 0.9278, 0.8867], ["O", 0.6162, 0.6145, 0.457], ["O", 0.3025, 0.2062, 0.8079], ["O", 0.6657, 0.9367, 0.8994], ["O", 0.7027, 0.1344, 0.8594], ["Ta", 0.5512, 0.0042, 0.6266], ["O", 0.5478, 0.9638, 0.8109], ["Al", 0.3811, 0.3142, 0.8372], ["O", 0.4441, 0.431, 0.4706], ["O", 0.3665, 0.858, 0.7036], ["O", 0.4697, 0.3902, 0.7981], ["O", 0.5335, 0.9986, 0.4967], ["Al", 0.9575, 0.89, 0.5515], ["Ta", 0.2437, 0.5369, 0.8958], ["Al", 0.0811, 0.1585, 0.8772], ["O", 0.1414, 0.5248, 0.5634], ["O", 0.115, 0.9042, 0.9125], ["O", 0.5313, 0.1785, 0.76], ["O", 0.9888, 0.2775, 0.5632], ["O", 0.2682, 0.1698, 0.6957], ["O", 0.7448, 0.0234, 0.7565], ["O", 0.6001, 0.5944, 0.8155], ["Al", 0.8774, 0.2866, 0.9265], ["O", 0.4812, 0.6662, 0.6785], ["O", 0.0532, 0.1608, 0.6429], ["Al", 0.9605, 0.6681, 0.5945], ["O", 0.9108, 0.9492, 0.8747], ["Al", 0.9849, 0.6048, 0.8434], ["O", 0.8186, 0.5977, 0.8583], ["Al", 0.615, 0.2383, 0.8901], ["Al", 0.6815, 0.3064, 0.6396], ["Ta", 0.7912, 0.0506, 0.9002], ["O", 0.3463, 0.023, 0.7637], ["Al", 0.2757, 0.5022, 0.5917], ["O", 0.0855, 0.2653, 0.8359], ["Al", 0.1547, 0.1582, 0.8003], ["Ta", 0.4109, 0.2288, 0.6664], ["O", 0.0185, 0.6353, 0.6451], ["O", 0.7412, 0.2144, 0.9279], ["Al", 0.6032, 0.5736, 0.6616], ["O", 0.577, 0.4881, 0.5406], ["O", 0.8837, 0.3694, 0.8785], ["O", 0.9083, 0.4994, 0.7217], ["O", 0.6921, 0.8167, 0.4881]]}, "definitions": "The barrier for holes is the channel's valence edge less the insulator's, and that for electrons is the insulator's conduction edge less the channel's. By our own rule, the glass's valence edge passes over one filled level for every 20 anions, which in oxides usually puts it 0.2 to 0.7 eV under the highest, and with nitrogen can put it further. Its conduction edge passes over up to as many empty levels that are spread over fewer than ten atoms.", "run_times": ["r²SCAN and HSE06 on the channel's crystal in our DFT code (8 atoms): 44 s on 16 vCPUs (Intel Xeon).", "melt, quench and vibrations of the glass with PET-MAD, 6 runs (119 atoms): 1,177 to 2,408 s each on 4 vCPUs (AMD EPYC, Intel Xeon).", "r²SCAN relaxation of the glass in our DFT code, 6 runs (119 atoms): 113 to 443 s each on 16 vCPUs (AMD EPYC, Intel Xeon).", "levels of the glass in our DFT code, once with HSE06 and twice with dielectric-dependent PBE0, 6 runs (119 atoms): 193 to 352 s each on 16 vCPUs (AMD EPYC, Intel Xeon).", "melt and quench of the insulator on the channel with PET-MAD, 10 runs (239 atoms): 634 to 2,091 s each on 16 vCPUs (AMD EPYC, Intel Xeon).", "r²SCAN relaxation of the stack in our DFT code, 10 runs (239 atoms): 152 to 1,148 s each on 16 vCPUs (AMD EPYC, Intel Xeon)."]}